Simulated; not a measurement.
{"formula": "Pd3ZnSb8", "space_group": "R-3", "property": "orbital make-up of the electronic states", "method": {"name": "r²SCAN, with Löwdin's projections of the states", "program": "our DFT code", "known_error": "In our tests on 61 crystals, our DFT code and VASP agreed within 0.05 eV on a centre and 1 point on a share nine times in ten, but another choice of orbitals often changes a share by 10 to 60% of itself, and typically moves a centre by 0.1 eV, or by 0.3 for an early metal's d and 0.7 for a metal's p."}, "notes": ["Our DFT code projects the states on free atoms' orbitals, made orthogonal by Löwdin's method, and our own script averages over energy, so counts and shares are approximate.", "A shell's centre is the mean energy of the middle 80% of its filled states, over all its element's atoms, and its marks are the means around their 10% and 90% points. Its count includes its share of the bonds, so a formally empty shell has one too.", "In our tests against measurement (in arXiv:1505.05245 and arXiv:2007.11150), r²SCAN put the d states of Zn and Cd 1.6 to 3.2 eV too high.", "Energies are from the Fermi level, and states are counted down to −12 eV, or −17 for Zn 3d, Sb 5s and Sb 5p. A shell may have gaps between its marks, so its centre is a mean and needn't be a level. Weight in a distant band can pull a mark far out, and the centre too.", "Densities of states are of both spins, and are converged to about 5%, except beside narrow peaks and in dips. Those at the Fermi level are averaged over about 0.1 eV, so beside a steep edge they take in its tail.", "The rest of the states lies in shells that aren't named, such as most elements' outer s, or in no orbital, as between the atoms. Most metals' empty p shells aren't projected on, so their neighbours' counts and shares take in part of that weight.", "These states are calculated without spin–orbit coupling, which would split Sb 5p."], "structure": {"cell": {"a": 9.251, "c": 11.467}, "sites": [["Pd", "9d", 0.5, 0, 0.5], ["Zn", "3b", 0, 0, 0.5], ["Sb", "6c", 0, 0, 0.125], ["Sb", "18f", 0.0025, 0.257, 0.6279]], "relaxed_in": "r²SCAN", "starting_structure": "a calculated one, made by putting other elements into a structure from the Materials Project or the Crystallography Open Database and relaxing it with the learned potential PET-OMat"}, "values": {"filled_shells": {"Pd 4d": {"electrons_per_atom": 9.2, "centre_eV": -3.84, "lower_mark_eV": -5.3, "upper_mark_eV": -2.5}, "Zn 3d": {"electrons_per_atom": 9.9, "centre_eV": -7.5, "lower_mark_eV": -7.7, "upper_mark_eV": -7.4}, "Sb 5s": {"electrons_per_atom": 1.8, "centre_eV": -9.23, "lower_mark_eV": -11.3, "upper_mark_eV": -3.8}, "Sb 5p": {"electrons_per_atom": 3.3, "centre_eV": -3.03, "lower_mark_eV": -6.7, "upper_mark_eV": -0.7}}, "states_at_the_fermi_level_per_eV_per_atom": 0.48, "mean_states_per_eV_per_atom_in_ranges_from_the_fermi_level": {"−1.5 to 0 eV": 0.5, "−0.3 to 0 eV": 0.42, "0 to 0.3 eV": 0.47, "0 to 1.5 eV": 0.37}, "shares_at_the_fermi_level_percent": {"Sb 5p": 76, "Pd 4d": 10, "Sb 5s": 8, "Zn 3d": 1, "the rest": 6}, "states_at_the_fermi_level_per_eV_per_atom_of_its_element": {"Pd 4d": 0.19, "Zn 3d": 0.039, "Sb 5s": 0.057, "Sb 5p": 0.55}}, "ground_state": {"method": "r²SCAN", "program": "our DFT code", "energy_above_hull_meV_per_atom": 64, "magnetic_order": "none"}, "notes_on_the_results": {"notes": ["Within 1.5 eV of the Fermi level the density of states, per eV and atom and averaged over about 0.1 eV, is highest (0.71) at −0.95 eV. Within 1.5 eV of the Fermi level it is lowest (0.21) at +0.95 eV."]}, "run_times": {"this_property": ["Our DFT code, r²SCAN single point with density of states (12 atoms, 6×6×6 k-mesh, 10×10×10 k-mesh for the density of states): 32 s on 16 vCPUs (AMD EPYC)."]}}